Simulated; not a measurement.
{"formula": "YMg4Cu", "space_group": "Pmma", "property": "optical response and colour of a metal", "method": {"name": "r²SCAN", "program": "dft", "known_error": "In our tests on 21 metals, its reflectance near 633 nm missed the measured one by 4 percentage points in the median, but by 19 to 28 in copper, TiN and AuAl₂, and in an earlier test by 38 in VN."}, "notes": ["The spectrum is that of independent particles, without local fields or spin–orbit coupling. The free electrons' damping isn't calculated, but taken as 0.1 eV. The transitions between bands are smeared by 0.1 eV, and their lifetimes, which would smooth peaks and dips, are left out.", "A reflectance is a flat surface's at normal incidence, and the colour is that of its mirror reflection in daylight. They and ε are means over polarisations. The film is free-standing and has that mean ε, and the sunlight is AM1.5G. The sphere is far smaller than the wavelength, and a value for a range is a mean over photon energy.", "The lowest plasmon is taken as the first energy at which ε₁ rises through zero with an ε₂ under 2, or under 5 if that zero is sharp. The strongest peak of energy loss can lie far higher. Over 8 eV ε₁ often grazes zero, so the plasmon can be many eV wide, and another zero could have counted. Its energy hasn't been tested against measurement."], "values": {"unscreened_plasma_energy_of_free_electrons_eV": 3.99, "least_unscreened_plasma_energy_over_polarisations_eV": 3.15, "polarisation_of_plasmon_and_onset": "along b", "lowest_plasmon_eV": 11.15, "interband_onset_eV": null, "reflectance_percent": {"450 nm": 67, "550 nm": 73, "633 nm": 73, "650 nm": 72}, "permittivity_at_633_nm": {"ε1": -17, "ε2": 20}, "interband_ε2": {"0.5 eV": 75, "0.75 eV": 57, "1 eV": 51, "1.25 eV": 43, "1.5 eV": 35, "2 eV": 18, "3 eV": 7.5, "5 eV": 3.6}, "plasmonic_quality_−ε1/ε2_at_633_nm": 0.86, "colour_CIELAB": {"L*": 88, "a*": -1, "b*": 4, "C*": 4}, "sunlight_absorbed_by_an_opaque_piece_percent": 28, "daylight_through_a_10_nm_film_percent": 25, "width_of_hyperbolic_range_eV": 0.0, "absorption_of_a_small_sphere_in_water_um2_per_um3": {"400 to 700 nm": 18, "700 to 1350 nm": 3.4}, "mean_interband_ε2_from_800_to_2500_nm": 50}, "structure": {"cell": {"a": 8.518, "b": 4.124, "c": 7.501}, "sites": [["Y", "2e", 0.25, 0, 0.4003], ["Mg", "2a", 0, 0, 0], ["Mg", "2f", 0.25, 0.5, 0.0522], ["Mg", "4j", 0.0617, 0.5, 0.6928], ["Cu", "2e", 0.25, 0, 0.7944]], "relaxed_in": "r²SCAN", "starting_structure": "a calculated one from the Alexandria database"}, "ground_state": {"method": "r²SCAN", "program": "dft", "energy_above_hull_meV_per_atom": 19, "magnetic_order": "none"}, "notes_on_the_results": {"notes": ["The free electrons' plasma energy is 3.99 eV (3.8 along a, 4.8 along b and 3.1 along c). The plasmon is given for light polarised along b, where the crystal conducts best. With the transitions between bands, the lowest plasmon lies at 11.15 eV, where that polarisation's ε₁ rises through zero and ε₂, with the free electrons' part, is 0.28.", "For light polarised along b, the ε₂ of the transitions between bands is already over 1 at 0.3 eV, the lowest energy that is looked at, so no onset is given. A clear window, in which it stays under 1 just above the plasmon, is looked for only where the plasmon lies under 5 eV.", "At 633 nm, depending on the polarisation, it reflects 76% along a, 75% along b and 67% along c, a contrast of 8 points by the unrounded values.", "The absorption of a small sphere of it in water has no strong, clear peak between 0.5 and 5 eV, but rises to 143 μm² per μm³ by 5 eV. The sphere's plasmon needs ε₁ near −3.5 and a small ε₂.", "From 0.57 eV to 0.88 eV, ε₁ is negative for one polarisation and positive for another. But to count as hyperbolic it has to be larger in size than ε₂ in both, and no such range is 0.05 eV wide. Within that stretch it comes nearest at 0.68 eV, where ε is −21 + 58i along a, −46 + 65i along b and 7.2 + 70i along c.", "The remaining notes are on the crystal's structure and ground state.", "The crystal lies 19 meV per atom above another structure of this formula, one from the Materials Project in space group Cmmm."]}, "run_times": {"this_property": ["r²SCAN single point with independent-particle optics (12 atoms, 240 k-points, 120-point k-mesh for the optics, 157 bands, k·p interpolation between the k-points): 3.0 min on 4 vCPUs (Intel Xeon)."]}}